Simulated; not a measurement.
{"formula": "CuVO3", "space_group": "Im-3", "property": "magnetocrystalline anisotropy and orbital moments", "method": {"name": "r²SCAN with spin–orbit coupling, by second variation with a local stand-in for r²SCAN's exchange–correlation kernel in the spins' response", "program": "dft", "known_error": "On 20 ferromagnetic metals in our tests, given their measured structures and orders, it had the measured easy direction for 15 and the anisotropy constant within a factor of two for 10, but another order can reverse its sign."}, "notes": ["The finest k-mesh has 216 points, with 110 empty bands and a smearing of 0.1 eV.", "The remaining notes are on the crystal's structure and ground state.", "A real form can lie above another if it is made at high pressure or temperature. DFT can also misrank two forms, as r²SCAN puts rutile above anatase, and hcp Co above bcc.", "r²SCAN binds monovalent Cu in oxides too weakly against divalent Cu and the metal, by about 0.1 eV for each Cu atom in our test against measurement. So it makes Cu₂O unstable against CuO and Cu, though the real one is stable.", "Without a U, r²SCAN can turn an insulating oxide or halide with moments into a metal.", "r²SCAN can give a metal moments that are too large, or that the real one lacks, and can choose the wrong order."], "caution": "The crystal's structure or ground state is in some doubt; see the notes after the results.", "structure": {"cell": {"a": 7.217}, "sites": [["Cu", "2a", 0, 0, 0], ["Cu", "6b", 0, 0.5, 0.5], ["V", "8c", 0.25, 0.25, 0.25], ["O", "24g", 0, 0.1847, 0.3023]], "relaxed_in": "r²SCAN", "starting_structure": "a calculated one from the Materials Project"}, "values": {"anisotropy_constant_MJ_per_m3": null}, "ground_state": {"method": "r²SCAN", "program": "dft", "energy_above_hull_meV_per_atom": 75, "magnetic_order": "ferrimagnetic"}, "notes_on_the_results": {"notes": ["None of the figures below is given as a value, since it is an oxide or a halide that comes out as a metal, which is often false and then spoils the anisotropy.", "Spin–orbit coupling is added to the collinear state by second variation. In r²SCAN the spin moments within atomic spheres are Cu1 0.14, Cu2 0.47, V −0.53, O 0.10 μB.", "Orbital moments within atomic spheres, in second variation, with the spins along a, and positive where parallel to the atom's spin: Cu1 0.042; Cu2 0.033; V −0.017 μB.", "In the calculated order, spins are opposed in all of the Cu2–V pairs at 3.13 Å and in none of the Cu2–Cu2 pairs at 3.61 Å. An element's sites are numbered as they come in the structure. The real crystal's pattern can be another.", "The remaining notes are on the crystal's structure and ground state.", "The crystal lies 75 meV per atom above another structure of this formula, one from the Materials Project in space group R-3."]}, "run_times": {"this_property": ["r²SCAN single point with force-theorem magnetic anisotropy (20 atoms, 6×6×6 k-mesh, spin-polarised): 40 s on 16 vCPUs (Intel Xeon)."]}}